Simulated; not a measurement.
{"formula": "TaMoSe4", "space_group": "P-6m2", "property": "a calculation that gave no result", "of": {"calculation": "magnetocrystalline anisotropy", "settings": {"functional": "r2SCAN", "self-consistent": false}}, "method": {"name": "magnetocrystalline anisotropy, for the crystal as relaxed in r²SCAN+rVV10", "program": "dft"}, "notes": ["The remaining notes are on the crystal's structure and ground state.", "The magnetic orders were compared without spin–orbit coupling, which is strong on Ta, and can change which is lowest."], "caution": "The crystal's structure or ground state is in some doubt; see the notes after the results.", "structure": {"cell": {"a": 3.382, "c": 13.03}, "sites": [["Ta", "1a", 0, 0, 0], ["Mo", "1d", "1/3", "2/3", 0.5], ["Se", "2g", 0, 0, 0.3748], ["Se", "2h", "1/3", "2/3", 0.1296]], "relaxed_in": "r²SCAN+rVV10", "starting_structure": "a calculated one from the Open Quantum Materials Database"}, "ground_state": {"method": "r²SCAN+rVV10", "program": "dft", "energy_above_hull_meV_per_atom": 18, "magnetic_order": "ferromagnetic", "kind_of_order_is_decided_in_this_method": false}, "notes_on_the_results": {"notes": ["The anisotropy is not settled, since the spins' response to spin–orbit coupling could not be solved.", "The remaining notes are on the crystal's structure and ground state.", "The crystal lies 18 meV per atom above another structure of this formula, one from our own calculations in space group Pm.", "The magnetic order is undecided, since the lowest states are too close to rank with confidence. DFT often gives a metal weak moments that the real one lacks, so this one's may not be real."]}, "run_times": {"this_calculation": ["r²SCAN single point with force-theorem magnetic anisotropy, stopped by an error (6 atoms, 363 k-points, spin-polarised): 24 s on 16 vCPUs (AMD EPYC)."]}}